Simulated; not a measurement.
{"kind": "the pinning of a ferroelectric domain wall by a point defect", "material": "ZrO₂", "phase": "the polar orthorhombic phase (Pca2₁), with its long axis a, its polar and spacer layers of oxygen stacked along b, and its polar axis c. Its non-polar parent is taken as the cubic fluorite", "condition": "on its own relaxed lattice", "wall": "180° wall on (010), with the tetragonal pattern reversed and the polar layers in register, which is locally Pbca", "domains": "B is A under the operation (a,b,−c) about a cation's site of the cubic fluorite. The tetragonal pattern is the oxygen columns' alternating shift along a.", "route": "As the wall moves, the threefold oxygens pass through the cations' plane, into the next tetrahedron along c. A layer that is half switched shears towards the monoclinic phase, and isn't counted as a form of this wall.", "defect": "Sr in place of Zr, with a charge of −2", "site": "at (0, 0, 0) of the non-polar parent's cell", "method": "Plane-wave PAW DFT at 0 K, with no applied field and no zero-point energy, in our DFT code, whose builds are named with the runs below. The main method is r²SCAN+rVV10, on whose forces the structures were relaxed. The periodic cell has 168 sites and two walls, and is 35 Å long. Its vectors are held at the clean cell's, midway through a step. The defect repeats every 7.3 Å along the wall, one to 54 Å², and every energy is for that area. A uniform background balances its charge, with no correction. Its images make a charged sheet, whose field can attract a wall that is more polarisable than a domain. One wall was put at 4 places, 5.1 Å apart. At each, the defect began on its own site, wherever the switching had carried that, and its diffusion wasn't searched. Deep in a domain the defect lies 11.4 Å or more from either wall. Each time DFT relaxed it, the learned potential PET-MAD then relaxed 11 shaken copies, and DFT tried the lowest other forms that it found, and those from the wall's other places, if any. PET-MAD also relaxed up to 10 starts each time with one nearby oxygen moved by about 1 Å. DFT tried up to three low forms from those, and any like forms from the other places, short of a hop, which lowered none of the structures. A wall's stated distance leaves out any slide or lean of under a fifth of a step. At its lowest place, the host's moves and any empty site count from a clean cell whose wall lies only about there, which can shift them by 0.1 Å or more. A climbing elastic band joins each place to the next. It began on the clean wall's path, and on another too where PET-MAD found a lower one from other orders of the moving rows. The values in r²SCAN, PBEsol, LDA and HSE06 are single points on the main method's structures, stretched to each one's own lattice, which tend to agree better than separate relaxations would. Our DFT code's energies are on a shifted 2×2×1 k-mesh, at a cutoff of 540 eV (510 in HSE06). Its search for lower electronic states was on for each of those points, which were closed shells, without spin.", "numerical_checks": "For 55 cases in AlN, GaN and ZnO, a cell of 1.5 or 2 times the area, with longer columns, changed 54 bindings by 0.012 eV on average (7% of their mean size, and 0.15 eV at most, though some under 0.04 eV rose by half or more), and one by 0.22 eV, or 46% (GaN's N vacancy with a charge of +3, which took another form in the wider cell). But the barrier through the defect, less the clean wall's, fell in 46 of the 47 that have one, on average by about 100% of its mean size, and in nine enough to change its sign. For three defects in PbTiO₃, at 2.25 times the area, those two changes were 27% and 87%. For six at HfO₂'s Pbca wall, at twice the area, they were 7% and 104%, and for a charged vacancy the second changed sign. At another of HfO₂'s (010) walls three bindings fell by 8 to 38%, most for a charged vacancy that had held the wall partway through a step. So barriers, and such bindings, hold only for the cell that is named. Other walls of fluorites, and the niobates, hadn't been compared so. In 16 cases VASP's bindings on the same structures differed by 4% on average. Three times as many shaken copies changed none of 15 defects in AlN, HfO₂ and PbTiO₃ by over 1 meV, but shakes can miss a lower form altogether. Only fluorites can have had such starts, and the method says if they did. ", "series": ["The 180° wall on (010), with the tetragonal pattern reversed and the polar layers in register, which is locally Pbca, moving so that the threefold oxygens pass through the cations' plane, into the next tetrahedron along c, in ZrO₂, on its own relaxed lattice, with a defect at (0, 0, 0) of the non-polar parent's cell, in a supercell of 168 sites, changing the defect", "The 180° wall on (010), with the tetragonal pattern reversed and the polar layers in register, which is locally Pbca, moving so that the threefold oxygens pass through the cations' plane, into the next tetrahedron along c, with Sr in place of a cation, with a charge of −2, at (0, 0, 0) of the non-polar parent's cell, in a supercell of 168 sites, changing the crystal"], "lab_check": "No measured wall energy, barrier or binding energy was found for HfO₂ or ZrO₂, so these values are unchecked. Of the first twelve 180° walls calculated in Hf₀.₅Zr₀.₅O₂, the main method's lowest is the one that is locally Pbca, which is the one that has been imaged (PMC8814215). That is a weak test, since earlier calculations agree. A preprint's line scans find more La at two of HfO₂'s walls than in the domains (arXiv:2603.15041), and our mark, set beforehand, was that La paired with a vacancy binds by over 0.05 eV at more than half of the walls. It does so at four of the six that were calculated, one of them by only 0.07 eV, and the other two give no binding, since the vacancy hops. That too is weak, as it tests only a sign, and our rule for telling a hop was settled after those runs.", "frame": "The wall lies in the xy plane, with the domain A above it and B below, and a step moves it upwards, so that B grows. From the non-polar parent, A's cations are shifted against its anions towards +x, and B's towards −x, and at a 90° wall both towards +z as well. A row is a line of atoms along x.", "meanings": "The binding energy is how far the lowest of the wall's places lies below the defect deep in the domain that it prefers. It's about zero or negative for a defect that repels the wall. The highest climb is the largest rise from any place to a later one as the wall passes, where steps beyond those calculated are taken to have the clean barrier.", "binding_energy_eV": {"r²SCAN+rVV10": 0.107, "r²SCAN": 0.112, "PBEsol": 0.1, "LDA": 0.093, "HSE06": 0.117}, "energy_deep_in_B_less_that_deep_in_A_eV": {"r²SCAN+rVV10": 0.0, "r²SCAN": 0.0, "PBEsol": 0.0, "LDA": 0.0, "HSE06": -0.001}, "clean_wall's_barrier_eV": {"r²SCAN+rVV10": 0.656, "r²SCAN": 0.688, "PBEsol": 0.65, "LDA": 0.69, "HSE06": 0.768}, "barrier_of_the_step_through_the_defect_upwards_and_downwards_eV": {"r²SCAN+rVV10": [0.73, 0.647], "r²SCAN": [0.782, 0.714], "PBEsol": [0.726, 0.65], "LDA": [0.723, 0.638], "HSE06": [0.864, 0.807]}, "highest_climb_to_pass_the_defect_upwards_and_downwards_eV": {"r²SCAN+rVV10": [0.856, 0.763], "r²SCAN": [0.88, 0.8], "PBEsol": [0.843, 0.75], "LDA": [0.888, 0.795], "HSE06": [0.961, 0.885]}, "agreement": "The methods agree on the sign of the defect's binding energy to the wall, and span 21% of the largest value. The methods include one that is about zero for the barrier of the step through the defect, as the mean of its two directions, less the clean wall's, and span 113% of the largest value. The methods agree on the sign of the highest climb to pass the defect, in the harder direction, less the clean wall's barrier, and span 4% of the largest value.", "as_the_wall_passes": {"states": ["defect deep in A", "wall 8.8 Å below the defect", "top of band 1", "wall 3.8 Å below the defect", "top of band 2", "wall 1.2 Å above the defect", "top of band 3", "wall 6.3 Å above the defect", "defect deep in B"], "energies_eV": {"r²SCAN+rVV10": [0.0, -0.012, 0.53, -0.107, 0.622, -0.025, 0.749, 0.005, 0.0], "r²SCAN": [0.0, -0.013, 0.559, -0.112, 0.67, -0.044, 0.768, 0.003, 0.0], "PBEsol": [0.0, -0.01, 0.537, -0.1, 0.626, -0.025, 0.743, 0.004, 0.0], "LDA": [0.0, -0.008, 0.579, -0.094, 0.629, -0.009, 0.795, 0.006, 0.0], "HSE06": [0.0, -0.015, 0.638, -0.118, 0.747, -0.061, 0.843, 0.001, -0.001]}}, "in_r²SCAN+rVV10": {"clean_wall_energy_mJ_per_m2": -23, "single_domain": {"lattice_Å": {"a": 5.271, "b": 5.06, "c": 5.083}, "change_of_polarisation_as_the_wall_passes_by_Berry_phases_µC_per_cm2": 132.8}, "deep_in_A": {"Sr in place of Zr": {"distances_to_the_nearest_counter_ions_Å": [2.27, 2.33, 2.4, 2.43, 2.46, 2.47, 2.47, 3.12], "Bader_charge": 1.58}, "furthest_move_of_a_host_atom": "O, by 0.36 Å"}, "deep_in_B": {"Sr in place of Zr": {"distances_to_the_nearest_counter_ions_Å": [2.27, 2.33, 2.4, 2.43, 2.46, 2.47, 2.47, 3.13], "Bader_charge": 1.58}, "furthest_move_of_a_host_atom": "O, by 0.35 Å"}, "at_the_lowest_of_the_wall's_places": {"Sr in place of Zr": {"distances_to_the_nearest_counter_ions_Å": [2.28, 2.33, 2.4, 2.43, 2.47, 2.48, 2.48, 3.16], "Bader_charge": 1.59}, "furthest_move_of_a_host_atom": "O, by 0.38 Å"}}, "from_the_last_filled_level_to_the_first_empty_one_on_the_k-mesh_deep_in_A_deep_in_B_and_at_the_lowest_place_eV": {"about": "The charged sheet bends the bands across this cell, which can narrow these by 1 eV or more, and in a squat cell its images can widen them. So they're neither the crystal's gap nor a lone defect's level.", "r²SCAN+rVV10": [3.76, 3.76, 3.77], "HSE06": [4.78, 4.78, 4.79], "with_the_walls_and_no_defect": {"r²SCAN+rVV10": 4.53, "HSE06": 5.66}}, "structure_in_r²SCAN+rVV10": {"about": "The atoms within 3.9 Å of the defect at the lowest of the wall's places, in Å from it.", "atoms": ["Sr 0.000 0.000 0.000", "O 0.720 -0.740 -2.036", "O -1.351 -1.472 1.202", "O 0.770 2.060 -0.959", "O 1.357 -1.592 1.236", "O -1.342 1.365 1.563", "O 1.366 1.293 1.618", "O -2.243 0.606 -0.877", "O -1.828 -1.983 -1.654", "O 3.169 0.581 -0.896", "O 0.537 -3.258 -0.823", "Zr -2.550 2.376 0.124", "Zr 2.562 2.374 0.110", "Zr -2.528 -0.256 2.417", "Zr 2.551 -0.253 2.419", "Zr -0.009 -2.592 2.445", "Zr 0.020 2.715 2.401", "O 0.696 -0.773 3.479", "Zr 0.032 -2.530 -2.656", "Zr -2.554 -0.267 -2.620", "Zr 2.598 -0.292 -2.640", "Zr 0.031 2.724 -2.631", "Zr -2.521 -2.898 0.110", "Zr 2.533 -2.896 0.124"]}, "run_times": ["r²SCAN+rVV10 relaxation of the unit cell in our DFT code, with starts or steps proposed by the learned potential PET-MAD, and its Berry phases (12 atoms): 42 s on 8 vCPUs (AMD EPYC).", "r²SCAN+rVV10 relaxations and elastic bands of a clean wall in our DFT code, with starts or steps proposed by the learned potential PET-MAD and a rough term for long-range fields (84 atoms): 971 s on 16 vCPUs (AMD EPYC).", "r²SCAN+rVV10 single points in our DFT code, with a search for lower electronic states, 3 runs (84 to 168 atoms): 196 to 2,943 s each on 16 vCPUs (AMD EPYC, Intel Xeon).", "r²SCAN+rVV10 relaxations and elastic bands of the clean wall in the defect's cell, in our DFT code, with starts or steps proposed by the learned potential PET-MAD (168 atoms): 1,750 s on 16 vCPUs (AMD EPYC).", "r²SCAN+rVV10 relaxations of the defect with the wall at one place, in our DFT code, with starts or steps proposed by the learned potential PET-MAD, 6 runs (168 atoms): 301 to 495 s each on 16 vCPUs (Intel Xeon).", "r²SCAN+rVV10 relaxations in our DFT code, where the defect's forms at the wall's places differed, from each other's: 9 s on 16 vCPUs (Intel Xeon).", "a search by the learned potential PET-MAD for forms of the defect with one anion moved far, and r²SCAN+rVV10 relaxations in our DFT code of any low ones, 6 runs: 78 to 194 s each on 16 vCPUs (AMD EPYC, Intel Xeon).", "r²SCAN+rVV10 elastic bands of one step of the wall, in our DFT code, with starts or steps proposed by the learned potential PET-MAD, 3 runs (168 atoms): 810 to 3,611 s each on 16 vCPUs (AMD EPYC, Intel Xeon).", "r²SCAN relaxation of the unit cell in our DFT code, with starts or steps proposed by the learned potential PET-MAD, and its Berry phases (12 atoms): 49 s on 8 vCPUs (AMD EPYC).", "r²SCAN single points in our DFT code, with a search for lower electronic states, 2 runs (168 atoms): 416 to 769 s each on 16 vCPUs (AMD EPYC).", "PBEsol relaxation of the unit cell in our DFT code, with starts or steps proposed by the learned potential PET-MAD, and its Berry phases (12 atoms): 51 s on 8 vCPUs (AMD EPYC).", "PBEsol single points in our DFT code, with a search for lower electronic states, 2 runs (168 atoms): 216 to 454 s each on 16 vCPUs (Intel Xeon).", "LDA relaxation of the unit cell in our DFT code, with starts or steps proposed by the learned potential PET-MAD, and its Berry phases (12 atoms): 42 s on 8 vCPUs (AMD EPYC).", "LDA single points in our DFT code, with a search for lower electronic states, 2 runs (168 atoms): 222 to 386 s each on 16 vCPUs (AMD EPYC, Intel Xeon).", "HSE06 relaxation of the unit cell in our DFT code, with starts or steps proposed by the learned potential PET-MAD (12 atoms): 51 s on 8 vCPUs (AMD EPYC).", "HSE06 single points in our DFT code, with a search for lower electronic states, 2 runs (168 atoms): 2,705 to 9,643 s each on 16 vCPUs (AMD EPYC, Intel Xeon)."]}